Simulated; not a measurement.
{"formula": "Ag2GaAlSe4", "space_group": "I-4", "property": "phonon spectrum", "method": {"name": "harmonic phonons by finite displacements in r²SCAN+rVV10", "program": "The DFT code for the forces and phonopy 4.13 for the interpolation, with our own scripts for the force constants and sums", "known_error": "In our tests of r²SCAN on insulators without moments, the highest optical frequency at Γ, without any longitudinal shift, was typically 1.3% from the measured one (91 crystals) and the entropy at 298 K 1.2% (62), with nine in ten within about 6 and 4%, but one soft polar mode was 30% too low."}, "notes": ["The force constants are from frozen waves at 4 distinct wavevectors, on a superlattice that is at least 11 Å across.", "The LO–TO splitting is from Born charges and ε∞ found by perturbation theory with r²SCAN.", "The optical frequencies at Γ are without the shift of the longitudinal modes.", "The sums over the modes are given whether or not the crystal survives to each temperature, and leave out anharmonicity and thermal expansion.", "An instability between the calculated wavevectors could be missed, as could a weak one to a uniform strain.", "The Debye temperature is that of a Debye spectrum with the same mean frequency, and can lie far from the usual one, which rests on the sound waves.", "The dispersion's lines are in the reciprocal axes of the conventional cell, and run from Γ up to the wave that doubles the primitive cell. A point with * is interpolated, which is least sure for the lowest branches, and can make a real mode imaginary. At ζ = 0 the longitudinal modes have their shift for that direction.", "Wavevectors q are in the reciprocal axes of the conventional cell.", "The remaining notes are on the crystal's structure and ground state.", "r²SCAN+rVV10 puts Cu's and Ag's filled d levels too high, so such a compound's gap is typically 0.6 to 1.1 eV too narrow, and can close."], "values": {"has_imaginary_modes": false, "highest_frequency_cm-1": 373, "optical_frequencies_at_gamma_cm-1": [22, 22, 53, 58, 87, 87, 141, 141, 150, 154, 159, 159, 166, 177, 213, 243, 245, 245, 344, 355, 355], "highest_longitudinal_frequency_at_gamma_cm-1": 373, "frequencies_at_zone_boundary_cm-1": {"q = (0, 0, 1)": [23, 23, 43, 46, 48, 48, 76, 76, 108, 125, 142, 142, 153, 156, 156, 156, 193, 195, 248, 248, 259, 363, 363, 363], "q = (1/2, 0, 1/2)": [27, 33, 40, 46, 56, 64, 76, 85, 106, 121, 133, 137, 139, 159, 166, 170, 185, 204, 241, 250, 256, 343, 362, 369], "q = (1/2, 1/2, 0)": [30, 30, 38, 38, 44, 47, 78, 79, 114, 124, 144, 145, 152, 153, 155, 161, 197, 198, 246, 247, 254, 351, 359, 369]}, "dispersion_cm-1": {"(ζ, 0, 0)": {"ζ = 0": [0, 0, 0, 22, 22, 53, 58, 87, 88, 141, 144, 150, 154, 159, 161, 166, 177, 213, 243, 245, 256, 344, 355, 373], "ζ = 1/4*": [19, 26, 28, 34, 49, 57, 64, 84, 87, 131, 139, 144, 152, 158, 164, 171, 179, 209, 242, 247, 256, 343, 357, 372], "ζ = 1/2*": [31, 36, 37, 44, 59, 65, 72, 86, 100, 122, 134, 137, 143, 159, 166, 170, 186, 203, 242, 251, 255, 344, 361, 369], "ζ = 3/4*": [28, 34, 44, 44, 49, 55, 75, 82, 112, 126, 136, 137, 144, 156, 161, 164, 191, 197, 247, 250, 256, 354, 363, 366], "ζ = 1": [23, 23, 43, 46, 48, 48, 76, 76, 108, 125, 142, 142, 153, 156, 156, 156, 193, 195, 248, 248, 259, 363, 363, 363]}, "(ζ, ζ, 0)": {"ζ = 0": [0, 0, 0, 22, 22, 53, 58, 87, 88, 141, 144, 150, 154, 159, 161, 166, 177, 213, 243, 245, 256, 344, 355, 373], "ζ = 1/8*": [14, 18, 27, 28, 37, 55, 61, 85, 87, 136, 139, 149, 153, 157, 163, 170, 178, 211, 242, 246, 256, 344, 356, 372], "ζ = 1/4*": [22, 30, 33, 35, 57, 61, 73, 81, 87, 127, 135, 147, 151, 154, 164, 173, 182, 208, 243, 248, 255, 344, 360, 369], "ζ = 3/8*": [29, 33, 34, 38, 51, 55, 77, 80, 103, 125, 140, 145, 149, 152, 161, 168, 189, 204, 245, 248, 254, 348, 360, 368], "ζ = 1/2": [30, 30, 38, 38, 44, 47, 78, 79, 114, 124, 144, 145, 152, 153, 155, 161, 197, 198, 246, 247, 254, 351, 359, 369]}, "(0, 0, ζ)": {"ζ = 0": [0, 0, 0, 22, 22, 53, 58, 87, 87, 141, 141, 154, 159, 159, 159, 167, 177, 213, 245, 245, 253, 355, 355, 364], "ζ = 1/4*": [9, 9, 25, 25, 27, 53, 59, 86, 86, 141, 141, 154, 157, 158, 158, 164, 179, 210, 246, 246, 254, 356, 356, 364], "ζ = 1/2*": [17, 17, 34, 34, 42, 50, 71, 83, 83, 142, 142, 150, 154, 158, 158, 160, 183, 205, 247, 247, 257, 359, 359, 364], "ζ = 3/4*": [22, 22, 43, 43, 44, 47, 78, 78, 92, 137, 142, 142, 153, 156, 156, 157, 188, 200, 248, 248, 259, 362, 362, 363], "ζ = 1": [23, 23, 43, 46, 48, 48, 76, 76, 108, 125, 142, 142, 153, 156, 156, 156, 193, 195, 248, 248, 259, 363, 363, 363]}}, "density_of_states": {"bin_width_cm-1": 20, "percent_of_modes": [1, 13, 11, 6, 5, 3, 9, 13, 8, 4, 4, 0, 12, 0, 0, 0, 0, 5, 7]}, "mean_frequency_cm-1": 156, "mean_frequency_by_element_cm-1": {"Ag": 74, "Ga": 175, "Al": 311, "Se": 154}, "debye_temperature_of_the_mean_frequency_K": 300, "widest_gap_cm-1": 83, "branch_groups": [{"branches": 18, "range_cm-1": [0, 213], "kinetic_energy_percent": {"Se": 56, "Ag": 33}}, {"branches": 3, "range_cm-1": [241, 259], "kinetic_energy_percent": {"Ga": 51, "Se": 49}}, {"branches": 3, "range_cm-1": [342, 373], "kinetic_energy_percent": {"Al": 81, "Se": 18}}], "zero_point_energy_meV_per_atom": 29.1, "vibrational_free_energy_meV_per_atom": {"50 K": 28, "100 K": 21, "200 K": -4, "298 K": -39, "600 K": -192, "1000 K": -453}, "vibrational_entropy_J_per_K_mol_atoms": {"50 K": 7.6, "100 K": 16.8, "200 K": 30.3, "298 K": 39.3, "600 K": 56.2, "1000 K": 68.8}, "isochoric_heat_capacity_J_per_K_mol_atoms": {"50 K": 9.8, "100 K": 16.6, "200 K": 21.8, "298 K": 23.4, "600 K": 24.5, "1000 K": 24.8}, "isochoric_specific_heat_at_298_K_J_per_g_K": 0.298, "mean_on_site_force_constant_N_per_m": {"Ag": 50, "Ga": 156, "Al": 170, "Se": 138}, "rms_displacement_along_one_axis_at_298_K_Å": {"Ag": 0.188, "Ga": 0.117, "Al": 0.115, "Se": 0.129}, "rms_displacement_along_one_axis_at_0_K_Å": {"Ag": 0.056, "Ga": 0.046, "Al": 0.053, "Se": 0.046}, "rms_displacement_by_axis_at_298_K_Å": {"Ag": {"c": 0.192, "perpendicular to c": 0.186}, "Ga": {"c": 0.119, "perpendicular to c": 0.117}, "Al": {"c": 0.116, "perpendicular to c": 0.115}, "Se": {"c": 0.141, "perpendicular to c": 0.122}}}, "structure": {"cell": {"a": 5.985, "c": 10.886}, "sites": [["Ag", "2a", 0, 0, 0], ["Ag", "2c", 0, 0.5, 0.25], ["Ga", "2b", 0, 0, 0.5], ["Al", "2d", 0, 0.5, 0.75], ["Se", "8g", 0.2163, 0.2509, 0.6259]], "relaxed_in": "r²SCAN+rVV10", "starting_structure": "a calculated one from the Open Quantum Materials Database"}, "ground_state": {"method": "r²SCAN+rVV10", "program": "dft", "energy_above_hull_meV_per_atom": 1, "magnetic_order": "none"}, "notes_on_the_results": {"notes": ["The zone's boundary is listed only where a wave doubles the cell. The softest mode there has 67% of its kinetic energy on Ag and 33% on Se, and moves the atoms mostly perpendicular to c. Ag moves furthest."]}, "run_times": {"this_property": ["r²SCAN+rVV10 single point, 15 runs (8 atoms, 128 k-points): 16 to 33 s each on 4 vCPUs (AMD EPYC), summing to 6.6 min.", "r²SCAN+rVV10 single point, 44 runs (16 atoms, 64 k-points): 16 to 48 s each on 16 vCPUs (AMD EPYC), summing to 17 min.", "r²SCAN DFPT permittivity and Born charges with their ground state (8 atoms, 128 k-points, further k-points of its own for the field's response): 2.1 min on 4 vCPUs (Intel Xeon 6975P-C).", "phonopy, phonon spectrum and thermal properties from given force constants (8 atoms): 3 s on 4 vCPUs (AMD EPYC).", "phonopy, phonon density of states from given force constants (8 atoms): 2 s on 4 vCPUs (AMD EPYC).", "phonopy, phonon dispersion from given force constants (8 atoms): 2 s on 4 vCPUs (AMD EPYC).", "Together these used 5.2 vCPU-hours."]}}